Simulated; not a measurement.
{"formula": "CeAm2O6", "space_group": "P-3m1", "property": "band gap", "method": {"name": "HSE06, without phonons or spin–orbit coupling", "program": "our DFT code", "known_error": "We have no test on such magnets, and in our tests on four magnetic dioxides of actinides HSE06 missed the measured gap by 0.3 eV on average."}, "notes": ["The least direct gap is taken within one spin.", "With americium this gap may depend on the code: in our one test, of its diiodide, VASP's was 0.4 eV narrower than our DFT code's.", "HSE06 with spin–orbit coupling isn't set up here for magnets.", "Spin–orbit coupling, which is left out, splits a partly filled f shell, and may change this gap markedly.", "The remaining notes are on the crystal's structure and ground state.", "Nearly all the compounds of Am from which the hull is built are copies of like elements' compounds, so a missing competing phase is likelier than usual.", "r²SCAN leaves the 4f electron of trivalent Ce at the Fermi level, which can make an insulator a metal. A partly filled 4f shell has several states in r²SCAN, and a calculation can end in one that is up to 0.1 eV per atom above the lowest.", "A partly filled 5f shell has several states in r²SCAN, and a calculation can end in one that is up to 0.1 eV per atom above the lowest, with another gap and another ranking of the magnetic orders. In our tests against measurement, r²SCAN bound trivalent americium too weakly, by about 0.8 eV for each Am atom, and tetravalent by 0.4. So it can make americium divalent where it really isn't.", "The ground state's moments on americium are the spins alone, without the orbital moments that spin–orbit coupling brings. In trivalent americium, the usual kind, the orbital moment cancels the spin, so americium may really have no moment.", "r²SCAN can give a metal moments that are too large, or that the real one lacks, and can choose the wrong order."], "caution": "Some of these results are doubtful; see the notes after them.", "values": {"band_gap_eV": 1.24, "gap_type": "indirect", "valence_top_at": "Γ", "conduction_bottom_at": "M", "least_direct_gap_eV": 1.8, "least_direct_gap_at": "Γ", "band_gap_with_spin_orbit_eV": null}, "structure": {"cell": {"a": 3.806, "c": 9.42}, "sites": [["Ce", "1a", 0, 0, 0], ["Am", "2d", "1/3", "2/3", 0.3346], ["O", "2c", 0, 0, 0.2539], ["O", "2d", "1/3", "2/3", 0.0852], ["O", "2d", "1/3", "2/3", 0.5821]], "relaxed_in": "r²SCAN", "starting_structure": "a guess, made by putting other elements into another crystal's structure, with its cell estimated from like compounds, by learned potentials and a fit to DFT's volumes"}, "ground_state": {"method": "r²SCAN", "program": "our DFT code", "energy_above_hull_meV_per_atom": 11, "band_gap_eV": 0.0, "band_gap_with_spin_orbit_eV": 0.0, "magnetic_order": "ferromagnetic", "kind_of_order_is_decided_in_this_method": false}, "notes_on_the_results": {"notes": ["Both edges belong to the majority spin.", "HSE06's state is the lower of two that were found with the d or f orbitals filled differently, by 72 meV per atom.", "The structure was relaxed as a metal's, since r²SCAN leaves it no gap.", "The remaining notes are on the crystal's structure and ground state.", "The magnetic order is undecided, since the lowest states are too close to rank with confidence.", "r²SCAN puts the filled 5f levels of americium too high and the empty ones too low, which can close a gap, and then makes its magnetic order unreliable. Such salts are usually insulators, so the real crystal may well have a gap.", "Spin–orbit coupling takes the ground state's density of states at the Fermi level from 0.58 to 0.70 per eV per atom."]}, "run_times": {"this_property": ["Our DFT code, HSE06 single point with band energies, 4 runs (9 atoms, 144 k-points, bands at 7 k-points, spin-polarised): 3.6 to 18 min each on 16 vCPUs (Intel Xeon), summing to 35 min.", "Our DFT code, PBEsol+U single point, 3 runs (9 atoms, 36 k-points, spin-polarised): 9 to 11 s each on 4 vCPUs (Intel Xeon), summing to 30 s.", "Our DFT code, PBEsol+U search for the lowest filling of the orbitals (9 atoms, 36 k-points, spin-polarised, light settings): 2.0 min on 4 vCPUs (Intel Xeon).", "Our DFT code, HSE06 single point with band energies, with its SCF unconverged (9 atoms, 144 k-points, bands at 7 k-points, spin-polarised): 67 s on 16 vCPUs (Intel Xeon).", "Together these used 9.7 vCPU-hours."]}}